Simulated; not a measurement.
{"formula": "LaZn3P3", "space_group": "P6_3/m", "property": "electronic permittivity and Born charges", "method": {"name": "HSE06 perturbation theory, with the ions held, on the structure from r²SCAN", "program": "dft", "known_error": "In our tests of HSE06 on 19 crystals without moments, the electronic permittivity was typically 2% from the measured one, and at worst 35% too low."}, "notes": ["The indices and the reflectance, at normal incidence, hold well below the gap and above the vibrations, and the polarisability is by Clausius and Mossotti's relation. A single permittivity is a mean over directions, and the single index and the reflectance follow from the mean electronic permittivity. The principal indices are listed lowest first, and the birefringence is their spread.", "Tensors have x along a and y in the plane of a and b, and a Born tensor is that of the atom at its site's listed position, with a row for each direction of the field.", "The structure's stability wasn't tested in HSE06."], "caution": "Some of these results are doubtful; see the notes after them.", "structure": {"cell": {"a": 9.569, "c": 3.969}, "sites": [["La", "2c", "1/3", "2/3", 0.25], ["Zn", "6h", 0.3543, 0.0368, 0.25], ["P", "6h", 0.4152, 0.305, 0.25]], "relaxed_in": "r²SCAN", "starting_structure": "a calculated one from the Alexandria database"}, "values": {"electronic_permittivity": 9.8, "refractive_index": 3.13, "principal_refractive_indices": [3.063, 3.063, 3.259], "birefringence": 0.196, "reflectance_below_the_gap": 0.266, "electronic_polarisability_Å3_per_formula_unit": 28.0, "electronic_permittivity_tensor": [[9.38, 0, 0], [0, 9.38, 0], [0, 0, 10.6]], "born_charges_e": [{"site": "La", "mean": 4.43, "tensor": [[3.94, 0.59, 0], [-0.59, 3.94, 0], [0, 0, 5.39]]}, {"site": "Zn", "mean": 1.67, "tensor": [[0.88, -0.47, 0], [-0.23, 2.28, 0], [0, 0, 1.85]]}, {"site": "P", "mean": -3.14, "tensor": [[-3.09, 0.71, 0], [0.86, -2.7, 0], [0, 0, -3.64]]}]}, "ground_state": {"method": "r²SCAN", "program": "dft", "energy_above_hull_meV_per_atom": 33, "magnetic_order": "none"}, "notes_on_the_results": {"notes": ["The DFT code puts the error of ε∞ from its k-points at 0.22, or 2.2% of its mean, which is within the 5% that we allow.", "Where the gap without exact exchange is narrow or closed, as it is here, HSE06's electronic permittivity can be far off.", "The remaining notes are on the crystal's structure and ground state.", "The crystal lies 33 meV per atom above another structure of this formula, one built by analogy with a form of LaZn₃As₃, in space group Pnma.", "At its size, the gap in r²SCAN is typically 20 to 40% too narrow, by our tests, and can be under half the real one."]}, "run_times": {"this_property": ["HSE06 single point (14 atoms, 54 k-points): 28 s on 16 vCPUs (Intel Xeon).", "HSE06 DFPT permittivity and Born charges with their ground state (14 atoms, 54 k-points, 360-point k-mesh for the field's response in a reduced basis, 12-point k-mesh for the exact exchange in that response): 27 min on 32 vCPUs (Intel Xeon).", "Together these used 15 vCPU-hours."]}}